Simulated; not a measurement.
{"formula": "Ce3Tl5", "space_group": "Cmcm", "property": "plasma frequency and Fermi velocity", "method": {"name": "r²SCAN", "program": "The DFT code and BoltzTraP2 26.3.1", "known_error": "In our tests on 28 metals, its plasma frequencies missed the measured ones by 13% in the median and were mostly too high, most of all in the magnets Fe and FeSn, at 1.7 and 2.6 times the measured."}, "notes": ["BoltzTraP2 interpolated the bands from 2496 irreducible k-points. The sums over the Fermi surface are at 300 K, without spin–orbit coupling. The plasma frequency is Drude's, unscreened. All electrons are taken to have one mean free path λ, which isn't calculated. Correlations that make electrons heavier are left out.", "These are the figures of the magnetic order that is given, and can change much with that order.", "Where Ce's 4f states lie at the Fermi level, their correlation can make the real velocity and plasma frequency far lower.", "The remaining notes are on the crystal's structure and ground state.", "r²SCAN leaves the 4f electron of trivalent Ce at the Fermi level, which can make an insulator a metal. A partly filled 4f shell has several states in r²SCAN, and a calculation can end in one that is up to 0.1 eV per atom above the lowest.", "r²SCAN can give a metal moments that are too large, or that the real one lacks, and can choose the wrong order."], "caution": "The crystal's structure or ground state is in some doubt; see the notes after the results.", "structure": {"cell": {"a": 10.436, "b": 8.433, "c": 10.64}, "sites": [["Ce", "4c", 0, 0.1224, 0.25], ["Ce", "8e", 0.2957, 0, 0], ["Tl", "4c", 0, 0.5055, 0.25], ["Tl", "8f", 0, 0.1973, 0.5464], ["Tl", "8g", 0.2159, 0.7864, 0.25]], "relaxed_in": "r²SCAN", "starting_structure": "a calculated one from the Open Quantum Materials Database"}, "values": {"plasma_frequency_eV": 2.15, "rms_fermi_velocity_1e5_m_per_s": 2.8, "resistivity_times_mean_free_path_1e-16_ohm_m2": 31.7, "lowest_plasma_frequency_eV": 1.91, "highest_plasma_frequency_eV": 2.35, "resistivity_times_mean_free_path_along_best_axis_1e-16_ohm_m2": 27.2, "resistivity_times_mean_free_path_along_worst_axis_1e-16_ohm_m2": 37.0}, "ground_state": {"method": "r²SCAN", "program": "dft", "energy_above_hull_meV_per_atom": 0, "magnetic_order": "antiferromagnetic", "kind_of_order_is_decided_in_this_method": false}, "notes_on_the_results": {"notes": ["The plasma frequency is 2.35 eV along a, 2.17 along b and 1.91 along c, with a root mean square of 2.15. On their own k-mesh, these sums have 0.66 states per eV and atom at the Fermi level.", "The resistivity times λ is 27.2 × 10⁻¹⁶ Ω m² along a, 32.4 along b and 37.0 along c, with a harmonic mean of 31.7.", "The remaining notes are on the crystal's structure and ground state.", "The magnetic order is undecided, since the lowest states are too close to rank with confidence."]}, "run_times": {"this_property": ["r²SCAN single point with band energies, 13 runs (16 atoms, 192 k-points, spin-polarised): from 28 min (bands at 57 k-points) to 39 min (bands at 624 k-points) on 16 vCPUs (AMD EPYC), summing to 7.0 h.", "BoltzTraP2, band interpolation and Boltzmann transport, 5 runs (16 atoms, 26 bands): from 3 s (57 irreducible k-points) to 40 s (2,496 irreducible k-points) on 4 vCPUs, summing to 59 s.", "Together these used 113 vCPU-hours."]}}